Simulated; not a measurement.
{"formula": "Mg14CoSb", "space_group": "P-6m2", "property": "magnetic ground state among collinear orders", "method": {"name": "r²SCAN", "program": "dft", "known_error": "On metals of V to Ni other than oxides and halides in our tests, it told rightly whether a magnet has a net moment or is an antiferromagnet in 82 of 96, made strong magnets' net moments 14% too large on average, and gave moments to 13 of 22 that have no magnetic order. Its competing phases and elements may have used any of our builds. Put on one zero, their energies agreed within 0.13 meV per atom in nine of ten, but about one magnetic run in fifty ended in another state."}, "notes": ["The moments are spins alone, and a site's is that within a sphere whose radius is about 0.4 of its atom's shortest bond.", "The values with spin–orbit coupling rest on a further run, with no atom moved and the spins started along c. All the others leave it out.", "r²SCAN puts the magnetic metals Cr, Fe and Co too low in energy beside many of their compounds, so one that has been made can seem unstable, most of all where that element is among its competing phases.", "Plain r²SCAN's moments in the antiferromagnetic metals that we tested were about right where the measured ones are large, but 1 to 2 μB too high where those are about 2 μB or less. Plain r²SCAN also gives moments, small or large, to many metals that have no magnetic order."], "caution": "Some of these results are doubtful; see the notes after them.", "structure": {"cell": {"a": 6.264, "c": 10.115}, "sites": [["Mg", "2g", 0, 0, 0.2517], ["Mg", "3j", 0.8351, 0.1649, 0], ["Mg", "3k", 0.8329, 0.1671, 0.5], ["Mg", "6n", 0.4966, 0.5034, 0.2373], ["Co", "1c", "1/3", "2/3", 0], ["Sb", "1d", "1/3", "2/3", 0.5]], "relaxed_in": "r²SCAN", "starting_structure": "a calculated one from the Alexandria database"}, "values": {"magnetic_order": "antiferromagnetic", "kind_of_order_is_decided_in_this_method": true, "net_moment_μB_per_formula_unit": 0.0, "site_moments_μB": {"Co": [1.84, -1.84]}, "with_spin_orbit": {"sizes_of_spin_moments_μB": {"Co": 1.84}}, "without_it_on_the_same_k_points": {"sizes_of_spin_moments_μB": {"Co": 1.85}}, "list_of_orders_from_another_structure_or_filling": [{"order": "the ground state's order (spins opposed in 2/3 of the Co–Co pairs at 6.25 Å and all at 10.10 Å)", "energy_meV_per_magnetic_atom": -142}, {"order": "spins opposed in 2/3 of the Co–Co pairs at 6.25 Å and none at 10.10 Å", "energy_meV_per_magnetic_atom": -112}, {"order": "parallel spins", "energy_meV_per_magnetic_atom": 0}, {"order": "spins opposed in none of the Co–Co pairs at 6.25 Å and all at 10.10 Å", "energy_meV_per_magnetic_atom": 49}]}, "ground_state": {"method": "r²SCAN", "program": "dft", "energy_above_hull_meV_per_atom": 114}, "notes_on_the_results": {"notes": ["By their coarse meshes of k-points, the list's energies can be several meV off.", "Spins are opposed in 2/3 of the Co–Co pairs at 6.26 Å. The spins form alternating (101) layers, 4.8 Å apart. With its spins parallel, the net moment is 1.51 μB per formula unit, which counts the spin outside the spheres too.", "This is the lowest state found from five collinear starts. The list's distances and energies, per Co, are from rougher runs with fewer k-points, on the structure to which parallel spins first relaxed. With the two compared states relaxed and with the full k-points, this state lies 40 meV per Co below parallel spins. The list leaves out the state without moments, which lies at +251.", "Parallel spins gain 122 meV per Co by a distortion that changes the crystal's symmetry, to which an opposed order led, and the comparison allows for that.", "In its magnetic order, a distortion strains the crystal by up to 0.2% and shifts atoms by up to 0.02 Å, which is averaged out in the structure that is given.", "The list is from before parallel spins gained 122 meV per Co, so its differences hold much of that gain, and aren't couplings of the spins."]}}